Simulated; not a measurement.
{"formula": "C18H26N4O12Zn", "space_group": "P-1", "property": "band gap under pressure", "method": {"name": "r²SCAN+rVV10, from cells of slightly less and more volume with the shape and atoms relaxed, at 0 K", "program": "dft", "known_error": "In our tests of r²SCAN on nine mostly stiff crystals without moments, the gap's dE/d ln V was on average 1.0 eV from the measured one and its dE/dP 7 meV per GPa, though a soft crystal's error per GPa can be many times that."}, "notes": ["Its molecules, chains or layers are only weakly bound to one another, so the modulus, and any slope per GPa, is rough.", "The remaining notes are on the crystal's structure and ground state.", "The gap in r²SCAN+rVV10 is typically 20 to 30% too narrow, by our tests."], "caution": "Some of these results are doubtful; see the notes after them.", "structure": {"cell": {"a": 6.577, "b": 8.204, "c": 10.206, "alpha": 78.91, "beta": 80.72, "gamma": 72}, "sites": [["N", "2i", 0.1717, 0.8733, 0.567], ["N", "2i", 0.288, 0.8209, 0.0326], ["H", "2i", 0.0607, 0.4959, 0.6881], ["H", "2i", 0.0676, 0.6914, 0.4939], ["H", "2i", 0.0968, 0.8503, 0.6635], ["H", "2i", 0.1561, 0.8467, 0.3704], ["H", "2i", 0.1392, 0.4768, 0.9383], ["H", "2i", 0.1766, 0.2967, 0.7231], ["H", "2i", 0.1913, 0.674, 0.2049], ["H", "2i", 0.2476, 0.0894, 0.6052], ["H", "2i", 0.2565, 0.0738, 0.4335], ["H", "2i", 0.3326, 0.7941, 0.5664], ["H", "2i", 0.3321, 0.3362, 0.3634], ["H", "2i", 0.3354, 0.3707, 0.5086], ["H", "2i", 0.4383, 0.5189, 0.7656], ["Zn", "1a", 0, 0, 0], ["C", "2i", 0.0632, 0.8271, 0.4679], ["C", "2i", 0.1613, 0.2413, 0.1638], ["C", "2i", 0.1666, 0.0594, 0.5323], ["C", "2i", 0.301, 0.3926, 0.9481], ["C", "2i", 0.3276, 0.6905, 0.1338], ["C", "2i", 0.3422, 0.2584, 0.056], ["C", "2i", 0.3869, 0.0033, 0.8314], ["C", "2i", 0.4478, 0.8482, 0.9393], ["C", "2i", 0.4662, 0.4186, 0.8519], ["O", "2i", 0.0342, 0.1603, 0.1498], ["O", "2i", 0.1385, 0.3252, 0.259], ["O", "2i", 0.1513, 0.394, 0.6496], ["O", "2i", 0.1911, 0.0977, 0.8429], ["O", "2i", 0.4261, 0.3481, 0.4237], ["O", "2i", 0.4736, 0.9699, 0.2598]], "relaxed_in": "r²SCAN+rVV10", "starting_structure": "a measured one from the Crystallography Open Database"}, "values": {"gap_slope_with_pressure_meV_per_GPa": 0.7, "gap_slope_with_log_volume_eV": -0.01, "least_direct_gap_slope_with_log_volume_eV": 0.03, "hydrostatic_bulk_modulus_GPa": 21.5}, "ground_state": {"method": "r²SCAN+rVV10", "program": "dft", "energy_above_hull_meV_per_atom": 141, "band_gap_eV": 3.12, "magnetic_order": "none"}, "notes_on_the_results": {"notes": ["With 2% less and more volume (steps of 0.02 in ln V), and the shape and atoms relaxed, the pressure changes by +0.46 and −0.40 GPa, which is a bulk modulus of 21.5 GPa. Each 1% of volume changes a by 0.22%, b by 0.90% and c by 0.09%, and the angles too.", "The r²SCAN+rVV10 gap changes by +1 meV when squeezed and by 0 meV when stretched, so dE/d ln V is −0.01 eV and dE/dP is 0.7 meV per GPa.", "The least direct gap changes by 0 meV when squeezed and by +1 meV when stretched, so its dE/d ln V is 0.03 eV and its dE/dP is −1.2 meV per GPa.", "A slope of under 1 eV in the volume is within the method's error, so even its sign is unsure."]}, "run_times": {"this_property": ["r²SCAN+rVV10 relaxation in a fixed cell, 11 runs (61 atoms, 90 k-points): from 30 s (1 step) to 1.7 min (9 steps) on 16 vCPUs (AMD EPYC), summing to 13 min.", "r²SCAN+rVV10 single point with band energies, 3 runs (61 atoms, 18 k-points, bands at 43 k-points): 14 to 17 s each on 16 vCPUs (AMD EPYC), summing to 47 s.", "Together these used 3.8 vCPU-hours."]}}